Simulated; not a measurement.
{"formula": "CaZrO3", "space_group": "Pm-3m", "property": "the formation energy and the cohesive energy", "method": {"name": "the RPA on formation and cohesion, starting from the crystal as relaxed in r²SCAN", "program": "VASP 6.6.1", "as_run": ["VASP calculated the energy by the RPA, with exact exchange, on r²SCAN's orbitals, for the structure that r²SCAN relaxed, and moved no atom."], "by_quantity": ["formation energy: RPA; from hcp Zr", "cohesive energy: RPA"], "in_general": "Exact exchange plus correlation in the random-phase approximation (RPA), on r²SCAN's orbitals, for the relaxed crystal, its elements and most free atoms, without vibrations. It takes metals and magnets. In our tests it missed 41 measured formation enthalpies by 0.05 eV per atom on average, and r²SCAN by 0.07. Twelve light insulators' cohesive energies were 0.1 to 0.4 eV per atom below the measurements in Goldzak et al. (2022). VASP gives the exchange and correlation energies. In a second check, our DFT code repeats them for the crystal and most elements, but no free atom. Our own scripts combine and extrapolate runs with several cutoffs, k-meshes, boxes and frozen cores.", "caveats": ["In our tests the RPA bound most nonmagnetic oxides and fluorides too weakly, usually by under 0.1 eV per atom, and at worst by about 0.2.", "The error is judged from the changes with the k-mesh and from tests against a second program. The cohesive energy's error also has an allowance for the free atoms, which is largest, and partly a guess, for an open d shell. Both errors leave out the RPA's own error.", "The RPA's orbitals, r²SCAN's and not PBEsol's, were chosen here partly because they matched measured energies and volumes slightly better, in tests that may have included this crystal."]}, "notes": ["VASP calculated the energy by the RPA, with exact exchange, on r²SCAN's orbitals, for the structure that r²SCAN relaxed, and moved no atom.", "The error is judged from the changes with the k-mesh and from tests against a second program. The cohesive energy's error also has an allowance for the free atoms, which is largest, and partly a guess, for an open d shell. Both errors leave out the RPA's own error. Between two forms of one formula the elements cancel, which usually leaves an error of 0.01 to 0.025 eV per atom. The calculations went as far as 64 k-points for CaZrO₃."], "values": {"formation_energy_by_the_RPA_in_eV_per_atom": "-3.38 (from hcp Zr)", "cohesive_energy_by_the_RPA_in_eV_per_atom": 6.35}, "structure": {"cell": {"a": 4.112}, "sites": [["Ca", "1a", 0, 0, 0], ["Zr", "1b", 0.5, 0.5, 0.5], ["O", "3c", 0, 0.5, 0.5]], "relaxed_in": "r²SCAN", "starting_structure": "a calculated one from the Materials Project"}, "notes_on_the_results": {"notes": ["Formation energy by the RPA: −3.38 ± 0.03 eV per atom, from fcc Ca (space group Fm-3m), hcp Zr (space group P6_3/mmc) and O₂ molecules, whose energies were found beforehand. Solid Ca and Zr are as r²SCAN+rVV10 relaxed them.", "r²SCAN itself gives a formation energy of −3.396 eV per atom, from ω-Zr (space group P6/mmm, lower in r²SCAN than its usual form). In our tests the RPA bound most nonmagnetic oxides and fluorides too weakly, usually by under 0.1 eV per atom, and at worst by about 0.2.", "Cohesive energy by the RPA: 6.35 ± 0.07 eV per atom, from free atoms, without zero-point motion. For comparison, it gives 1.56 for fcc Ca, 5.9 ± 0.3 for hcp Zr and 2.46 for O₂ molecules, in eV per atom.", "r²SCAN itself gives a cohesive energy of 6.66 eV per atom. On the same structure as the RPA, exact exchange alone gives 4.2 eV per atom."], "on_the_method": {"caveats": ["At room temperature the crystal is orthorhombic, so a measurement may be of that form and not of this one."], "uncertainty_of_the_calculation": {"formation energy": "0.03 eV per atom", "cohesive energy": "0.07 eV per atom"}}}, "run_times": {"this_calculation": ["Choice of k-meshes: 2 s on 4 vCPUs (AMD EPYC).", "VASP, r²SCAN ground state, 3 runs (5 atoms): from 19 s (3×3×3 k-mesh) to 28 s (432 k-points) on 16 vCPUs, summing to 67 s.", "VASP, RPA@r²SCAN total energy with its ground state (5 atoms, 3×3×3 k-mesh, 540 eV cutoff, all bands, 360 eV response cutoff): 4.1 min on 32 vCPUs (AMD EPYC).", "VASP, RPA@r²SCAN total energy at reduced cutoffs with its ground state, 2 runs (5 atoms, 400 eV cutoff, bands to 220 eV, 150 eV response cutoff): 60 s (3×3×3 k-mesh) and 3.5 min (4×4×4 k-mesh) on 16 vCPUs.", "Together these used 3.7 vCPU-hours."]}}